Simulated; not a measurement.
{"series": "Ions by the loss of L from AlCl2L (L neutral), in the gas", "what_changes": "the ligand L", "about": "These values are gathered from the members' own records, and the series may have further members that aren't given here. A pair of members is compared in the methods that have both. The methods disagree on it if two put it in opposite orders, each by more than any stated margin, and it's otherwise too close to tell if one is within that margin. Signs are counted likewise. A percentage is null where the mean size is within the margin. Agreement between methods doesn't show that they're right.", "quantities": [{"quantity": "the threshold at 0 K of dissociative ionisation, in eV", "methods_and_checks": ["A threshold is the least energy that an electron has to bring for the parts at rest, with no barrier or resonance calculated, and a negative one means that the step gives out energy. Single points in PySCF, in a triple-zeta basis with diffuse functions (quadruple zeta for CCSD(T)), on ωB97X-D3(BJ) structures, with a shared spin–orbit shift and, unless the value is vertical, zero-point energy. A member may never have been made. Each ion has the lowest form that any start reached. Other isomers weren't searched for, and may lie lower. The check that follows covers only the members that are marked as within it. On 16 measured thresholds of dissociative ionisation (of halomethanes, three hydrides and three carbonyls), ωB97M-V is off by a mean of 0.25 eV (2.1%), which passes the limit of 3% that was set beforehand, as do its trends."], "members": [{"member": "e⁻ + AlCl2(PH3) → AlCl2⁺ + PH3 + 2 e⁻ (L = PH3, phosphine)", "ωB97M-V": 8.19, "PBE0-D3(BJ)": 8.56, "r²SCAN-D4": 8.55, "B2GP-PLYP-D3(BJ)": 8.37, "CCSD(T)": 8.34}, {"member": "e⁻ + AlCl2(AsH3) → AlCl2⁺ + AsH3 + 2 e⁻ (L = AsH3, arsine)", "ωB97M-V": 8.09, "PBE0-D3(BJ)": 8.43, "r²SCAN-D4": 8.4, "B2GP-PLYP-D3(BJ)": 8.25, "CCSD(T)": 8.21}, {"member": "e⁻ + AlCl2(NH3) → AlCl2⁺ + NH3 + 2 e⁻ (L = NH3, ammine)", "ωB97M-V": 8.85, "PBE0-D3(BJ)": 9.13, "r²SCAN-D4": 9.16, "B2GP-PLYP-D3(BJ)": 8.96, "CCSD(T)": 9.0}, {"member": "e⁻ + AlCl2(NMe3) → AlCl2⁺ + NMe3 + 2 e⁻ (L = NMe3, trimethylamine)", "ωB97M-V": 9.1, "PBE0-D3(BJ)": 9.35, "r²SCAN-D4": 9.37, "B2GP-PLYP-D3(BJ)": 9.25, "CCSD(T)": 9.3}, {"member": "e⁻ + AlCl2(OH2) → AlCl2⁺ + H2O + 2 e⁻ (L = OH2, aqua)", "ωB97M-V": 8.53, "PBE0-D3(BJ)": 8.76, "r²SCAN-D4": 8.81, "B2GP-PLYP-D3(BJ)": 8.6, "CCSD(T)": 8.64}], "agreement": {"margin": 0.05, "all methods": {"on_each_member's_sign": {"agree": 5, "disagree": 0}, "on_each_pair's_order": {"agree": 10, "disagree": 0}}, "PBE0-D3(BJ) against ωB97M-V": {"on_each_member's_sign": {"agree": 5, "disagree": 0}, "on_each_pair's_order": {"agree": 10, "disagree": 0}, "mean_difference": 0.294, "mean_absolute_difference_as_percent_of_the_mean_size": 3.4, "mean_absolute_difference_in_changes_between_members_as_percent_of_their_mean_size": 13.8}, "r²SCAN-D4 against ωB97M-V": {"on_each_member's_sign": {"agree": 5, "disagree": 0}, "on_each_pair's_order": {"agree": 10, "disagree": 0}, "mean_difference": 0.306, "mean_absolute_difference_as_percent_of_the_mean_size": 3.6, "mean_absolute_difference_in_changes_between_members_as_percent_of_their_mean_size": 7.8}, "B2GP-PLYP-D3(BJ) against ωB97M-V": {"on_each_member's_sign": {"agree": 5, "disagree": 0}, "on_each_pair's_order": {"agree": 10, "disagree": 0}, "mean_difference": 0.134, "mean_absolute_difference_as_percent_of_the_mean_size": 1.6, "mean_absolute_difference_in_changes_between_members_as_percent_of_their_mean_size": 10.1}, "CCSD(T) against ωB97M-V": {"on_each_member's_sign": {"agree": 5, "disagree": 0}, "on_each_pair's_order": {"agree": 10, "disagree": 0}, "mean_difference": 0.146, "mean_absolute_difference_as_percent_of_the_mean_size": 1.7, "mean_absolute_difference_in_changes_between_members_as_percent_of_their_mean_size": 7.8}}}, {"quantity": "the threshold at 0 K of dissociative attachment, with the electron on what remains, in eV", "methods_and_checks": ["A threshold is the least energy that an electron has to bring for the parts at rest, with no barrier or resonance calculated, and a negative one means that the step gives out energy. Single points in PySCF, in a triple-zeta basis with diffuse functions (quadruple zeta for CCSD(T)), on ωB97X-D3(BJ) structures, with a shared spin–orbit shift and, unless the value is vertical, zero-point energy. A member may never have been made. Each ion has the lowest form that any start reached. Other isomers weren't searched for, and may lie lower. Thresholds of attachment aren't checked against measurements."], "members": [{"member": "e⁻ + AlCl2(PH3) → AlCl2⁻ + PH3 (L = PH3, phosphine)", "ωB97M-V": -1.97, "PBE0-D3(BJ)": -1.61, "r²SCAN-D4": -1.5, "B2GP-PLYP-D3(BJ)": -1.69, "CCSD(T)": -1.83}, {"member": "e⁻ + AlCl2(AsH3) → AlCl2⁻ + AsH3 (L = AsH3, arsine)", "ωB97M-V": -2.08, "PBE0-D3(BJ)": -1.74, "r²SCAN-D4": -1.65, "B2GP-PLYP-D3(BJ)": -1.8, "CCSD(T)": -1.96}, {"member": "e⁻ + AlCl2(NH3) → AlCl2⁻ + NH3 (L = NH3, ammine)", "ωB97M-V": -1.31, "PBE0-D3(BJ)": -1.03, "r²SCAN-D4": -0.89, "B2GP-PLYP-D3(BJ)": -1.1, "CCSD(T)": -1.17}, {"member": "e⁻ + AlCl2(NMe3) → AlCl2⁻ + NMe3 (L = NMe3, trimethylamine)", "ωB97M-V": -1.06, "PBE0-D3(BJ)": -0.81, "r²SCAN-D4": -0.67, "B2GP-PLYP-D3(BJ)": -0.81, "CCSD(T)": -0.87}, {"member": "e⁻ + AlCl2(OH2) → AlCl2⁻ + H2O (L = OH2, aqua)", "ωB97M-V": -1.63, "PBE0-D3(BJ)": -1.41, "r²SCAN-D4": -1.23, "B2GP-PLYP-D3(BJ)": -1.46, "CCSD(T)": -1.53}], "agreement": {"margin": 0.05, "all methods": {"on_each_member's_sign": {"agree": 5, "disagree": 0}, "on_each_pair's_order": {"agree": 10, "disagree": 0}}, "PBE0-D3(BJ) against ωB97M-V": {"on_each_member's_sign": {"agree": 5, "disagree": 0}, "on_each_pair's_order": {"agree": 10, "disagree": 0}, "mean_difference": 0.29, "mean_absolute_difference_as_percent_of_the_mean_size": 18.0, "mean_absolute_difference_in_changes_between_members_as_percent_of_their_mean_size": 13.7}, "r²SCAN-D4 against ωB97M-V": {"on_each_member's_sign": {"agree": 5, "disagree": 0}, "on_each_pair's_order": {"agree": 10, "disagree": 0}, "mean_difference": 0.422, "mean_absolute_difference_as_percent_of_the_mean_size": 26.2, "mean_absolute_difference_in_changes_between_members_as_percent_of_their_mean_size": 7.0}, "B2GP-PLYP-D3(BJ) against ωB97M-V": {"on_each_member's_sign": {"agree": 5, "disagree": 0}, "on_each_pair's_order": {"agree": 10, "disagree": 0}, "mean_difference": 0.238, "mean_absolute_difference_as_percent_of_the_mean_size": 14.8, "mean_absolute_difference_in_changes_between_members_as_percent_of_their_mean_size": 10.7}, "CCSD(T) against ωB97M-V": {"on_each_member's_sign": {"agree": 5, "disagree": 0}, "on_each_pair's_order": {"agree": 10, "disagree": 0}, "mean_difference": 0.138, "mean_absolute_difference_as_percent_of_the_mean_size": 8.6, "mean_absolute_difference_in_changes_between_members_as_percent_of_their_mean_size": 7.4}}}]}